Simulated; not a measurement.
{"formula": "Ba4PtCu", "space_group": "P2/m", "property": "one free layer's structure and bands, and the energy to peel it off the crystal", "method": {"name": "r²SCAN+rVV10", "program": "dft", "known_error": "In our tests its exfoliation energies lay within the wide scatter of measurements for three crystals and 35% under the one measurement for a fourth, and of gapless layers only graphene has been compared, whose work function it put 0.3 eV too low."}, "notes": ["The layer's values leave out spin–orbit coupling.", "The layer was relaxed with about 14 Å of vacuum between its images, keeping its symmetry, and wasn't tested for distortions or unstable vibrations. Its cell is converged to about 0.3% by its stress, with any steps made between relaxations in fixed cells.", "The space group and the ground state are the bulk crystal's, as are the sizes of the errors in the later notes, though their warnings about the method hold for the layer too."], "caution": "Some of these results are doubtful; see the notes after them.", "structure": {"free_layer": {"layer_group_in_its_standard_setting": "p2/m11", "cell": {"a": 4.63, "b": 8.032, "gamma": 90.0}, "columns": ["element", "x", "y", "height_Å"], "atoms": [["Ba", 0.5, 0.658, -1.66], ["Ba", 0.0, 0.1752, -1.642], ["Ba", 0.0, 0.8247, 1.642], ["Ba", 0.5, 0.342, 1.66], ["Pt", 0.0, 0.5, 0.0], ["Cu", 0.5, 0.0, 0.0]], "relaxed_in": "r²SCAN+rVV10"}, "bulk_crystal": {"cell": {"a": 7.787, "b": 4.59, "c": 8.028, "beta": 110.52}, "sites": [["Ba", "2m", 0.2325, 0, 0.7571], ["Ba", "2n", 0.2354, 0.5, 0.2369], ["Pt", "1a", 0, 0, 0], ["Cu", "1f", 0, 0.5, 0.5]], "relaxed_in": "r²SCAN+rVV10", "starting_structure": "a calculated one from the Alexandria database"}}, "values": {"exfoliation_energy_meV_per_Å2": 30.7, "exfoliation_energy_meV_per_atom": 188, "layer_band_gap_eV": 0.0, "layer_states_at_fermi_level_per_eV_per_atom": 0.82, "layer_work_function_eV": 2.55, "layer_magnetic_order": null, "layer_thickness_between_outermost_nuclei_Å": 3.32, "layer_strain_when_freed_percent": {"least": 0.0, "greatest": 0.9}, "layer_spacing_in_the_crystal_Å": 7.29, "shortest_contact_between_layers_Å": 4.6}, "ground_state": {"method": "r²SCAN+rVV10", "program": "dft", "energy_above_hull_meV_per_atom": 67, "magnetic_order": "ferromagnetic", "kind_of_order_is_decided_in_this_method": false}, "notes_on_the_results": {"notes": ["Those differ slightly, which adds to the error of any difference between the runs, and can by itself fail a check.", "The crystal's moments died in the free layer, and its values are without them. But its runs passed through a lower state on the way, so it may well be magnetic, and no order is given.", "The shortest contact between the crystal's layers is Ba–Ba, which may be partly a chemical bond, unlike those in the van der Waals crystals of our tests.", "The remaining notes are on the crystal's structure and ground state.", "The magnetic order is undecided, since no order with opposed spins was tried. DFT often gives a metal weak moments that the real one lacks, so this one's may not be real."]}, "run_times": {"this_property": ["r²SCAN+rVV10 single point, 11 runs (6 atoms, 756 k-points, spin-polarised): 61 s to 2.8 min each on 16 vCPUs (AMD EPYC), summing to 20 min.", "r²SCAN+rVV10 single point (6 atoms, 84 k-points, spin-polarised, cell with vacuum): 78 s on 16 vCPUs (AMD EPYC).", "r²SCAN+rVV10 single point (6 atoms, 84 k-points, cell with vacuum): 56 s on 4 vCPUs (AMD EPYC).", "r²SCAN+rVV10 relaxation in a fixed cell, 4 runs (6 atoms, 84 k-points, spin-polarised, cell with vacuum, 4 steps): 2.4 to 3.0 min each on 16 vCPUs (AMD EPYC), summing to 11 min.", "r²SCAN+rVV10 single point with band energies (6 atoms, 84 k-points, bands at 132 k-points, cell with vacuum): 37 s on 16 vCPUs (AMD EPYC).", "Together these used 8.8 vCPU-hours."]}}